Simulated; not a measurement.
{"formula": "Cu2SiS3", "space_group": "Cmc2_1", "property": "barrier to an ion's migration", "of": {"ion": "Cu", "charge": 1, "mechanism": "interstitial", "path": "the easiest"}, "method": {"name": "r²SCAN in a supercell, on paths from nudged elastic bands in the learned potential PET-MAD", "program": "The DFT code, with UPET 0.3.1 and ASE 3.30 for the paths", "known_error": "For insulators' own interstitials we have compared only four barriers with measurements, and plain r²SCAN was 0.2 to 0.4 eV too low for F in three fluorites, and 0.06 for Ag in AgBr."}, "notes": ["The barrier is the least energy, above the lowest form of one isolated interstitial, at which the hops that were found join into an endless path. The energy to make the interstitial, its binding to other defects, and zero-point motion are left out.", "The supercell has 48 atoms and repeats every 8.8 Å, with the crystal's lattice held. The interstitial is made by adding Cu⁺, against a uniform background charge, so no polaron goes with it.", "The potential's own figures, the hops' lengths and the size corrections come from structures that the learned potential PET-MAD relaxed and DFT didn't. The potential was trained on r²SCAN, and has no notion of charge.", "Each energy has its own size correction, for the strain between the defect and its periodic copies, which the potential finds in a cell of 288 atoms.", "The limiting hop is that of DFT's path, and needn't be the one that sets the potential's own barrier.", "The search follows a limited number of forms and hops, and can miss a lower path.", "Fixed settings of the search for hops, unless a run says otherwise: BFGS relaxes the defect's forms to 0.015 eV/Å or for 150 steps, whichever comes first. Each hop is first relaxed halfway along, in up to 5 of the roomiest ways past the atoms in between. Only hops that may bear on a barrier, and a few more, get a band, by one of those ways. Another way gets one only if its middle lies below that band's top, so a lower way can be missed. A band starts with 5 to 9 images between its ends, and has springs of 1 eV/Å² and the improved tangent. FIRE moves it to 0.3 eV/Å or for 25 steps, and then, with its top image climbing and looser limits for the others, to 0.04 eV/Å or for 80 steps. A band that passes a resting place is split there. A top image that hasn't settled is then moved on its own, by BFGS. A hop is given up if its ends relax to other places, if over 0.12 eV/Å is left on its top image, or if an atom jumps over 2.2 Å between images. In a larger cell BFGS relaxes each form and saddle to 0.01 eV/Å or for 110 steps, with a saddle kept from moving along its band. Any band still running 120 minutes into the search is stopped, and so is any relaxation at 180 minutes.", "Fixed settings of DFT's correction of a hop: it takes up to 10 quasi-Newton steps, which start from the potential's force constants and move no atom over 0.2 Å. They end once the next is predicted to change the energy by under 0.02 eV, or 0.06 after the last that is allowed, and that change is added. A saddle whose first forces reach 0.15 eV/Å (rms) is also tested by a step off it, if any step is left.", "The remaining notes are on the crystal's structure and ground state.", "r²SCAN puts Cu's and Ag's filled d levels too high, so such a compound's gap is typically 0.6 to 1.1 eV too narrow, and can close."], "caution": "Some of these results are doubtful; see the notes after them.", "structure": {"cell": {"a": 10.912, "b": 6.351, "c": 6.043}, "sites": [["Cu", "8b", 0.1614, 0.1638, 0], ["Si", "4a", 0, 0.3309, 0.471], ["S", "4a", 0, 0.3448, 0.8429], ["S", "8b", 0.1616, 0.177, 0.375]], "relaxed_in": "r²SCAN", "starting_structure": "a calculated one from the Materials Project"}, "values": {"barrier_eV": 0.11, "path_crosses_the_crystal": "along c", "hops_calculated_in_DFT": [{"between": "form A and form B", "length_Å": 1.25, "saddle_above_the_lowest_form_eV": 0.1}, {"between": "form A and form A", "atoms_move_by_Å": [2.08, 1.99], "saddle_above_the_lowest_form_eV": 0.11}, {"between": "form B and form B", "atoms_move_by_Å": [1.47, 1.31, 1.25], "saddle_above_the_lowest_form_eV": 0.13}, {"between": "form A and form B", "atoms_move_by_Å": [1.47, 1.21], "saddle_above_the_lowest_form_eV": 0.14}], "energy_above_the_lowest_form_eV": {"form A": 0.0, "form B": 0.08}, "neighbours_of_the_ion_that_moves_farthest": {"at_the_limiting_saddle": "3 S at 2.17 to 2.50 Å and 3 Cu at 2.42 Å", "nearest_other_atom_there": "S at 3.25 Å", "nearest_S_there_had_they_not_moved": "2.03 to 2.46 Å"}, "size_correction_in_the_barrier_eV": -0.02, "by_the_learned_potential_alone": {"barrier_eV": 0.16, "energies_along_the_limiting_hop_without_size_correction_eV": [0.0, 0.09, 0.19, 0.18, 0.15, 0.19, 0.17, 0.13, 0.0], "limiting_hop_bows_by_Å": 0.5}}, "ground_state": {"method": "r²SCAN", "program": "dft", "energy_above_hull_meV_per_atom": 8, "magnetic_order": "none"}, "notes_on_the_results": {"notes": ["As the potential relaxes it, without DFT, the interstitial can rest in several forms. Form A is at (0.23, 0.14, 0.70), with 3 S at 2.18 to 2.45 Å, 1 more S at 3.03 Å and 2 Si at 3.19 to 3.50 Å. Form B, which is 0.10 eV higher, is a pair of Cu atoms 2.41 Å apart, in place of one on a site of Cu. Form C, which is 0.17 eV higher, is at (0.00, 0.00, 0.24), with 3 S at 2.34 to 2.38 Å and 2 Si at 2.61 to 2.67 Å. Form D, which is 0.23 eV higher, is at (0.19, 0.49, 0.23), with 3 S at 2.31 to 2.42 Å and 2 Si at 2.82 to 2.88 Å.", "The path passes a resting place that DFT didn't calculate, and that the potential, on a structure that it alone relaxed, puts within 0.15 eV of the lowest form. If DFT had it lower than that form, the barrier would be higher by the difference.", "In the potential, and before any correction for the cell's size, the limiting hop has a resting place on the way, 0.04 eV below the saddle.", "On the potential's interstitial and saddle, r²SCAN found forces of 0.08 eV/Å (rms). Relaxing them in r²SCAN moved atoms by up to 0.19 Å. That took 1 step for the interstitial and 1 step for the saddle.", "Of 40 candidate hops, the potential has a finished band for 32. With no correction for the cell's size, it has the limiting hop's top at 0.19 eV. The lowest hops that this calculation left to the potential are one from form A to form B, in which 3 atoms move together, by 2.51, 2.08 and 1.47 Å, with its top at 0.19 eV; one from form A to form A, in which 2 atoms move together, by 2.39 and 2.08 Å, at 0.24 eV; one from form A to form B, in which 3 atoms move, but not in step, by 2.56, 2.08 and 1.25 Å, at 0.24 eV. Those with no finished band include one from form A to form B, in which 3 atoms move, by 2.62, 1.99 and 1.25 Å, whose roughly relaxed middle lies at 0.18 eV.", "By the potential alone, on structures that it relaxed and with its size corrections, joining hops into one network in the bc plane takes 0.01 eV more than its own easiest path.", "No barrier is given for all three directions, since one candidate hop's saddle wasn't reached or wasn't sought, and the learned potential's rough energy halfway along it leaves open that this hop gives a lower path.", "In the supercell the potential has 0.17 eV for the saddle that limits its own easiest path, and on the same structures, with no atom moved, a second potential, PET-OMat, has 0.16 eV."]}, "run_times": {"this_property": ["The learned potential PET-MAD, relaxations and nudged elastic bands for an interstitial's hops, then single points of the smaller cell in PET-OMat (49 atoms, at least 32 paths, minima and saddles relaxed again with 289 atoms): 20 min on 16 vCPUs (AMD EPYC).", "The learned potential PET-MAD, finite-difference Hessian to precondition DFT's steps, 6 runs (49 atoms): 30 to 49 s each on 4 vCPUs, summing to 3.7 min.", "r²SCAN single point, 12 runs (49 atoms, 1 k-point, charged cell): 14 to 37 s each on 4 vCPUs, summing to 4.2 min.", "Together these used 6.0 vCPU-hours."]}}